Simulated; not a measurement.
{"material": "amorphous Sb₁₃Te₄₉S₃₈", "family": "selector and phase-change alloys", "design": {"base": "Te", "second": "Sb", "second_percent": 13, "third": "S", "third_percent": 38, "fourth": null, "fourth_percent": 0}, "nominal_atomic_percent": {"S": 38.0, "Sb": 13.0, "Te": 49.0}, "method": "One cell of this glass, which learned potentials quenched from the melt and DFT then relaxed. One cell's values scatter about the glass's. The melts were cooled under a load, which was chosen to bring six trial glasses near their measured densities. So fast a quench leaves more disorder than a real glass has, and the composition may really crystallise or unmix. VASP then calculated the cells in r²SCAN+rVV10 at one k-point, without spin. A cell counts as relaxed if no force is over 0.15 eV/Å. A learned potential proposes how the ions follow a strain or a field, and directions in which it slides are pinned. That can leave one cell's modulus a fifth too high. The moduli are Voigt's averages, an upper bound. Neighbours are counted within 0.4 Å of the sum of their covalent radii but not across four-membered rings, and their means are over the atoms. The mean bond length averages each kind of bond's median. The formation energy is from the elements' crystals and molecules, whose runs had their own cutoff and k-meshes, with no correction. The electrons' responses are plain r²SCAN's. The spectrum is of independent electrons on a finer mesh, with the empty bands raised by HSE06's shift. Tauc's line is fitted where α is 100,000 to 400,000 per cm. The index is at 1550 nm, from that spectrum alone. The index leaves out the defects' absorption, below the Tauc gap or under 0.25 eV in r²SCAN. A nearly gapless cell's index can be a fifth from the others'.", "check_against_measurements": {"summary": "Against measurements on chalcogenide films and glasses, this method's mean error, and its root-mean-square error in a change, were: density 3% low and 4% (32 cases, and 1 with no value); Young's modulus 14% low and 20% (32 cases); index 7% high and 11% (18 cases); dielectric constant κ 4% high and 24% (8 cases, and 2 with no value); Tauc gap 22% low and 29% (27 cases). Over amorphous materials of all sorts, they were 1% high and 2% for 50 bond lengths, and 1% high and 13% for 53 coordination numbers. Between like materials the Tauc gap did no better than predicting no change. There were too few cases to judge dielectric constant κ. No formation energy or thermal conductivity was compared.", "properties": {"density": {"bar": "met", "least_change_taken_as_resolved": "10%"}, "Young's modulus": {"bar": "missed, with an error in a change of 20%, against a bar of 13% and 44% for predicting no change", "least_change_taken_as_resolved": "22%"}, "refractive index": {"bar": "missed, with an error in a change of 11%, against a bar of 3.5% and 22% for predicting no change", "least_change_taken_as_resolved": "13%"}, "mean bond length": {"bar": "missed, with an error in a change of 2.7% among films, against a bar of 2% and 22% for predicting no change", "least_change_taken_as_resolved": "4%"}, "mean coordination number": {"bar": "missed, with an error in a change of 13% (15% among films), against a bar of 10% and 69% for predicting no change", "least_change_taken_as_resolved": "17%"}}, "failed": {"Tauc gap, between like materials": "an error in a change of 29%, against a bar of 9% and 24% for predicting no change"}}, "atoms_in_the_cell": {"S": 39, "Sb": 14, "Te": 50}, "density_g_per_cm3": 4.736, "youngs_modulus_gpa": 18.802, "mean_coordination": 2.369, "mean_bond_length_angstrom": 2.608, "formation_energy_ev_per_atom": 0.024, "bulk_modulus_gpa": 15.706, "shear_modulus_gpa": 7.229, "failures": [], "structure_from_the_learned_potential": {"cubic_cell_side_angstrom": 14.606, "positions_angstrom": {"S": [[10.176, 12.934, 3.171], [7.7, 13.16, 9.436], [11.57, 8.471, 8.851], [0.584, 8.925, 4.428], [5.79, 2.829, 2.049], [8.752, 1.122, 5.675], [9.787, 6.822, 11.826], [11.084, 11.862, 9.703], [0.558, 2.944, 4.18], [1.366, 12.794, 5.154], [13.873, 2.448, 7.708], [2.202, 0.583, 8.622], [7.376, 10.053, 13.004], [2.136, 11.121, 0.651], [2.756, 4.689, 1.875], [13.646, 11.898, 2.327], [9.498, 3.333, 14.146], [5.716, 4.907, 8.374], [10.183, 11.773, 4.824], [13.549, 2.225, 11.222], [7.54, 2.06, 9.276], [5.671, 3.422, 0.074], [12.27, 5.862, 14.002], [10.867, 1.012, 9.15], [13.145, 2.203, 14.373], [5.353, 2.078, 6.309], [3.348, 6.297, 2.983], [4.914, 14.305, 11.162], [2.345, 1.807, 0.716], [13.263, 6.147, 10.527], [12.214, 12.183, 8.034], [12.551, 13.684, 12.165], [4.652, 5.601, 6.785], [10.108, 4.676, 8.966], [6.719, 12.991, 6.237], [8.688, 10.485, 7.275], [8.291, 7.476, 8.262], [11.258, 4.077, 2.065], [6.433, 5.293, 14.432]], "Sb": [[7.308, 3.293, 7.144], [3.444, 2.438, 2.909], [9.577, 9.816, 9.453], [11.49, 5.001, 11.796], [13.265, 0.59, 9.31], [0.392, 4.462, 10.171], [6.596, 0.411, 4.826], [14.304, 0.59, 12.991], [9.125, 12.913, 7.068], [10.478, 6.677, 7.529], [5.925, 0.195, 8.918], [8.234, 5.799, 10.201], [10.678, 1.13, 11.629], [10.082, 5.58, 0.493]], "Te": [[3.324, 2.618, 9.182], [10.37, 14.06, 14.326], [0.052, 4.827, 2.715], [1.757, 8.971, 9.829], [3.877, 11.986, 8.792], [13.914, 10.806, 12.778], [13.854, 6.073, 6.657], [6.499, 14.561, 13.093], [6.411, 10.356, 4.183], [12.377, 5.678, 4.199], [3.395, 9.941, 7.025], [4.494, 13.45, 2.262], [6.279, 8.884, 1.814], [5.521, 7.716, 5.73], [13.52, 8.836, 6.157], [9.762, 2.674, 3.696], [6.405, 6.175, 3.56], [2.028, 6.398, 8.794], [6.07, 11.244, 0.078], [11.37, 9.701, 12.816], [12.888, 1.19, 2.058], [0.479, 0.614, 6.512], [0.018, 7.737, 0.815], [11.628, 8.597, 2.416], [1.471, 12.133, 10.359], [9.692, 8.787, 4.429], [3.587, 10.765, 13.259], [0.242, 13.883, 1.667], [5.843, 10.573, 11.03], [8.914, 13.437, 11.783], [8.256, 0.696, 1.018], [3.778, 6.487, 11.618], [8.337, 3.081, 11.994], [3.249, 2.401, 11.951], [9.034, 6.038, 4.317], [13.794, 11.985, 4.789], [2.308, 8.981, 1.733], [2.388, 3.79, 5.67], [11.699, 2.866, 5.707], [7.735, 13.008, 2.535], [3.71, 11.319, 4.548], [14.337, 10.702, 8.556], [10.567, 10.597, 0.636], [4.642, 7.007, 14.213], [1.753, 6.501, 5.015], [12.535, 0.167, 5.102], [3.642, 14.514, 14.466], [5.64, 8.023, 10.07], [1.572, 4.516, 12.767], [0.742, 8.422, 12.678]]}}, "structure_relaxed_by_dft": {"cubic_cell_side_angstrom": 14.848, "positions_angstrom": {"S": [[10.53, 12.278, 2.876], [7.738, 13.417, 9.594], [11.687, 8.627, 9.145], [0.059, 9.58, 4.834], [5.905, 2.904, 1.875], [9.048, 1.429, 6.103], [9.883, 6.888, 12.088], [11.054, 12.185, 9.581], [0.44, 2.932, 4.013], [1.685, 13.007, 5.097], [13.926, 2.234, 7.896], [2.294, 0.661, 8.635], [7.341, 10.503, 13.145], [2.329, 11.105, 0.898], [2.832, 4.714, 1.587], [14.092, 11.988, 2.473], [9.503, 3.441, 14.238], [5.701, 4.991, 8.493], [11.148, 12.55, 4.787], [13.915, 2.083, 11.397], [7.602, 2.192, 9.338], [5.747, 3.476, 14.763], [12.264, 6.024, 14.403], [10.977, 1.121, 9.377], [13.498, 2.079, 14.734], [5.55, 2.196, 6.194], [3.544, 6.082, 2.921], [5.221, 14.67, 11.384], [2.544, 1.545, 0.726], [13.501, 6.437, 11.158], [12.303, 12.455, 7.975], [12.734, 13.818, 12.504], [4.54, 5.755, 6.993], [10.297, 4.774, 9.175], [6.741, 13.463, 6.298], [8.735, 10.731, 7.231], [8.506, 7.604, 8.391], [11.141, 3.934, 1.897], [6.522, 5.363, 14.541]], "Sb": [[7.434, 3.44, 7.194], [3.56, 2.637, 2.734], [9.592, 10.004, 9.406], [11.659, 5.139, 12.183], [13.348, 0.486, 9.574], [0.218, 4.705, 10.421], [7.072, 0.64, 4.931], [14.562, 0.539, 13.267], [8.991, 13.22, 7.469], [10.703, 6.749, 7.744], [6.023, 0.281, 9.081], [8.401, 5.882, 10.388], [10.653, 1.472, 11.79], [10.028, 5.658, 0.546]], "Te": [[3.528, 2.736, 9.266], [10.721, 14.338, 14.696], [14.53, 4.571, 2.539], [1.74, 9.478, 10.069], [3.986, 12.268, 8.718], [13.926, 11.513, 13.067], [14.578, 6.486, 7.086], [6.841, 14.743, 13.426], [6.503, 10.315, 4.168], [12.731, 5.667, 4.451], [3.33, 10.051, 7.251], [4.681, 13.801, 2.955], [6.421, 8.845, 1.818], [5.553, 7.737, 5.919], [13.381, 9.08, 6.774], [9.781, 2.884, 3.647], [6.638, 6.244, 3.814], [1.83, 6.712, 9.107], [5.984, 11.196, 0.148], [11.764, 9.804, 12.721], [12.791, 0.867, 2.14], [0.78, 0.933, 6.804], [0.55, 7.656, 0.647], [11.737, 8.448, 1.997], [1.716, 12.436, 10.447], [10.074, 9.014, 4.108], [3.353, 10.422, 13.642], [0.187, 14.057, 1.82], [5.792, 10.723, 11.145], [9.268, 13.783, 12.268], [8.472, 0.404, 1.193], [4.009, 6.563, 11.661], [8.341, 3.161, 12.078], [3.302, 2.355, 11.97], [9.318, 6.358, 4.492], [14.401, 12.031, 4.978], [2.528, 8.957, 2.007], [1.857, 4.074, 5.844], [11.753, 3.415, 5.596], [8.143, 12.906, 2.753], [3.751, 11.353, 4.585], [14.432, 11.26, 8.682], [10.222, 9.887, 0.114], [4.807, 7.093, 14.252], [1.808, 6.587, 4.738], [12.457, 14.676, 4.916], [4.036, 14.506, 0.376], [5.821, 8.176, 10.169], [1.69, 4.528, 12.834], [0.758, 8.987, 12.984]]}}, "run_times": ["melt and quench on a learned NEP in LAMMPS, and an anneal on PET-MAD-S 1.6, 6 runs (97 to 103 atoms): 1,410 to 1,556 s each on 4 vCPUs (AMD EPYC).", "r²SCAN+rVV10 relaxation in VASP, 6 runs (97 to 103 atoms): 1,073 to 3,473 s each on 16 vCPUs (AMD EPYC, Intel Xeon).", "r²SCAN response to a field in VASP, 2 runs (97 atoms): 4,227 to 5,124 s each on 16 vCPUs (AMD EPYC).", "r²SCAN+rVV10 elastic constants in VASP, 6 runs (97 to 103 atoms): 904 to 2,416 s each on 16 vCPUs (AMD EPYC, Intel Xeon).", "HSE06 levels in VASP, 4 runs (97 to 103 atoms): 178 to 213 s each on 16 vCPUs (AMD EPYC, Intel Xeon).", "r²SCAN optical spectrum in VASP, 4 runs (97 to 103 atoms): 450 to 957 s each on 16 vCPUs (AMD EPYC, Intel Xeon).", "r²SCAN response to a field in VASP, with no result, 2 runs: 108 to 144 s each on 16 vCPUs (AMD EPYC)."]}